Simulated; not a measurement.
{"formula": "CrAu8In2", "space_group": "Immm", "property": "altermagnetism and spin splitting", "method": {"name": "r²SCAN", "program": "dft", "known_error": "Its classing of a given order agreed with a second analysis for all 137 antiferromagnets in our tests, so it is as sure as the calculated order and structure."}, "notes": ["These values belong to the calculated collinear order, which may well not be the real one, and another order would have others.", "In the calculated order, spins are parallel out to 4.46 Å, and opposed in all of the Cr–Cr pairs at 7.18 Å and in half at 7.65 Å. The real crystal's pattern can be another.", "The values leave out spin–orbit coupling.", "The remaining notes are on the crystal's structure and ground state.", "r²SCAN puts the magnetic metals Cr, Fe and Co too low in energy beside many of their compounds, so one that has been made can seem unstable, most of all where that element is among its competing phases.", "r²SCAN can give a metal moments that are too large, or that the real one lacks, and can choose the wrong order."], "caution": "The crystal's structure or ground state is in some doubt; see the notes after the results.", "structure": {"cell": {"a": 4.464, "b": 7.176, "c": 12.756}, "sites": [["Cr", "2a", 0, 0, 0], ["Au", "4h", 0, 0.2177, 0.5], ["Au", "4j", 0.5, 0, 0.1577], ["Au", "8l", 0, 0.2898, 0.1374], ["In", "4i", 0, 0, 0.3009]], "relaxed_in": "r²SCAN", "starting_structure": "a calculated one from the Alexandria database"}, "values": {"is_altermagnet": false, "largest_spin_moment_within_a_sphere_μB": 3.7}, "ground_state": {"method": "r²SCAN", "program": "dft", "energy_above_hull_meV_per_atom": 43, "magnetic_order": "antiferromagnetic", "kind_of_order_is_decided_in_this_method": false}, "notes_on_the_results": {"notes": ["It isn't an altermagnet, since a translation takes one spin's atoms to the other's, which makes the two spins' bands the same at every k-point. None of the orders that were searched is one.", "The remaining notes are on the crystal's structure and ground state.", "Started from a learned potential's guess instead, DFT relaxes the crystal into another form, with space group Immm and 19.05 Å³ per atom, which is 6 meV per atom lower, and which the energy above the hull doesn't count.", "In its magnetic order, a distortion shifts atoms by up to 0.01 Å, which is averaged out in the structure that is given."]}}